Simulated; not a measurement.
{"formula": "Sr2InSbS5", "space_group": "Cmc2_1", "property": "lattice thermal conductivity", "of": {"temperature_K": 300}, "method": {"name": "harmonic phonons by finite displacements in r²SCAN+rVV10", "program": "Our DFT code for the forces and phonopy 4.13 for the interpolation, with our own scripts for the force constants and sums", "known_error": "In our tests of r²SCAN, 11 of 136 crystals with a measured structure had an imaginary mode, and in 7 crystals whose lowest mode was at 20i to 73i cm⁻¹, VASP's lay within 9 cm⁻¹ of it."}, "notes": ["Wavevectors q are in the reciprocal axes of the conventional cell.", "The values leave out spin–orbit coupling.", "The remaining notes are on the crystal's structure and ground state.", "The gap in r²SCAN+rVV10 is typically 20 to 30% too narrow, by our tests."], "structure": {"cell": {"a": 4.04, "b": 17.689, "c": 12.366}, "sites": [["Sr", "4a", 0, 0.1104, 0], ["Sr", "4a", 0, 0.1297, 0.377], ["In", "4a", 0, 0.4433, 0.2373], ["Sb", "4a", 0, 0.2195, 0.6628], ["S", "4a", 0, 0.0429, 0.624], ["S", "4a", 0, 0.2806, 0.0179], ["S", "4a", 0, 0.3125, 0.323], ["S", "4a", 0, 0.3585, 0.6849], ["S", "4a", 0, 0.4942, 0.9111]], "relaxed_in": "r²SCAN+rVV10", "starting_structure": "a calculated one from the Alexandria database"}, "values": {"conductivity_W_per_m_K": null}, "ground_state": {"method": "r²SCAN+rVV10", "program": "our DFT code", "energy_above_hull_meV_per_atom": 14, "magnetic_order": "none"}, "notes_on_the_results": {"notes": ["No conductivity was calculated, since the Boltzmann equation needs every phonon to be real.", "There are imaginary modes at 6 of the 6 wavevectors that were calculated. The lowest calculated mode is 70i cm⁻¹ at q = (1/2, 1/2, 1/2). It has 52% of its kinetic energy on S and 44% on Sb. S moves furthest. So the crystal would distort at 0 K, unless zero-point motion prevents it. Heat can make such a structure stable, which harmonic phonons can't show."]}, "run_times": {"this_property": ["Our DFT code, r²SCAN+rVV10 single point, 145 runs: from 13 s (18 atoms, 80 k-points) to 83 s (36 atoms, 40 k-points) on 16 vCPUs, summing to 87 min.", "Our DFT code, r²SCAN DFPT permittivity and Born charges with their ground state (18 atoms, 40 k-points, further k-points of its own for the field's response): 63 s on 16 vCPUs (AMD EPYC).", "phonopy, phonon spectrum and thermal properties from given force constants (18 atoms): 6 s on 4 vCPUs (AMD EPYC).", "phonopy, phonon density of states from given force constants (18 atoms): 4 s on 4 vCPUs (AMD EPYC).", "Together these used 23 vCPU-hours."]}}